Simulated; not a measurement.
{"reaction": "[RhCl₂(H₂O)₄]⁺ + Cl⁻ ⇌ [RhCl₃(H₂O)₃] + H₂O", "what": "Binding of Cl⁻, to give Rh(III) with 3 × chloride, at a net charge of 0", "ligand": {"name": "chloride", "as_a_neutral_molecule": "HCl", "SMILES_without_its_movable_protons,_and_with_its_donors_numbered": "[Cl-:1]"}, "about": "An equilibrium in water at 25 °C and infinite dilution, of the sort that decides what wet etches, cleans and polishes dissolve and keep in solution. A complex here has one central atom, and is given in its lowest form found, with whatever number of bound waters that has. Ions and ligands are crossed to fill series, so many of these species would really precipitate, polymerise or react further, or form too slowly to be seen, and none of that is considered.", "series": ["Binding of Cl⁻, to give M(III) with 3 × chloride, at a net charge of 0", "Binding of L, with a charge of −1, to give Rh(III) with 3 × L, at a net charge of 0", "Binding of Cl⁻, to give Rh(III) with n × chloride, at a net charge of +3 − n"], "method": {"solvent": "There are two models of the water, both inside a continuum. The fuller one gives each solute 12 explicit outer waters, beyond any that are bound to its centre. The other has no outer waters. The continuum has no hydrogen bonds, and hydrates small or highly charged ions too weakly, so without outer waters a reaction that neutralises charge is often too favourable by many powers of ten.", "structures": "The learned potential OrbMol-v2, with a cheap continuum and corrections from DFT, searched the number of bound waters, the donors, the protons' places, the shape and the conformation. The lowest forms were then relaxed in B3LYP-D4 by PySCF, in C-PCM water with SMD's radii, with def2-SVP on H to F, def2-TZVP on heavier atoms (less the main groups' f functions), and diffuse functions on N, chalcogens and halogens. They were ranked by their free energy in ωB97M-V, the main method, less 8 kJ/mol for each bound water, which is our estimate of its gain from outer waters. The lowest was given outer waters, as were any close second and any likely form with one or two more bound waters, which may last only among outer ones. The lowest of those was then taken, by that method and the potential's vibrations, or by DFT's own where those were in doubt. It's used in every method. The model with no outer waters uses the form from which that cluster was begun, which needn't be its own lowest. Except under its clusters, a species is described below as it is with no outer waters.", "outer_waters": "The learned potential searched about 250 arrangements of the outer waters on that form, and B3LYP-D4 relaxed the whole of the likeliest cluster in which the solute keeps its protons and ligands. Its vibrations are from one-sided differences of DFT's forces, less the potential's estimate of their anharmonic error. A solute X has the chemical potential of X(H₂O)₁₂, less that of (H₂O)₁₂ at a twelfth of the liquid's concentration. One minimum so stands for the liquid's many arrangements. Bound waters may come off as it relaxes, which leaves more than 12 outer ones, and those further ones are subtracted at water's own chemical potential. The solute's conformation isn't searched again among the waters, so it may keep an inner hydrogen bond that they would really open. A free ligand, or an ion with only water's ligands, usually has the mean of two or three independent searches. Any CCSD(T) value with outer waters is ωB97M-V's, plus what CCSD(T) changes in the reaction without them, in which each proton is for this counted as H₃O⁺ less H₂O. There is none if a species has another form among the waters.", "free_energies": "All methods share the terms for nuclear motion: a rigid rotor with B3LYP-D4's unscaled harmonic vibrations, from differences of its forces, with Grimme's free-rotor entropy for modes under about 100 cm⁻¹. Small imaginary wavenumbers, which waters' nearly free turns often give, count as real. The terms include the spin's multiplicity and the symmetry number, which for a complex and its clusters is that of its donors on the nearest ideal polyhedron, halved if it's chiral and its ligand isn't. A linear complex has the whole molecule's, if that is larger. Other forms, conformers and orbital degeneracy aren't counted. Solutes are at 1 mol/L, and water is the pure liquid.", "energies": "Final energies are single points by PySCF, in the def2-TZVPD basis with density fitting, in SMD's continuum of water at 25 °C, with SMD18's radii for Br and I and at least 2 Å for each metal. Elements past Kr have def2's scalar-relativistic core potentials, and there is no other relativity, no spin–orbit coupling and no counterpoise correction. The second continuum is C-PCM, with 1.2 times the van der Waals radii (1.32 Å for H, and at least 2.4 Å for metals) and no surface tensions. The values in a vacuum are on the same structures. There most ions with two or more negative charges don't bind their last electrons, which only the basis holds in. CCSD(T) is a composite estimate of its basis limit in a vacuum, with ωB97M-V's solvation energy added: Hartree–Fock in quadruple zeta, MP2's correlation extrapolated from triple and quadruple zeta (both by PySCF), and Psi4's DLPNO-CCSD(T) less its local MP2 in triple zeta, with its normal cut-offs, but for a tight one on pairs and looser ones on triples. The bases are jun-cc-pV(n+d)Z for H, B to F and Al to Cl, cc-pwCVnZ for the d block, and aug-cc-pwCVnZ less its highest diffuse shell for the heavier p block, with core potentials from Cu on. The d block's outer cores and the heavier p block's d shells are correlated, and other cores are frozen. On 14 small reactions of ours, the local approximation was 0.014 eV (0.6% of their mean size) from canonical CCSD(T) on average, and at most 0.04 eV (3%), and bound every complex a little too weakly.", "water": "With outer waters, a water molecule's chemical potential is the step from (H₂O)₁₂ to (H₂O)₁₃, by the means of about 16 searches of each. Without them, it's that of one molecule in the continuum, at 55.34 mol/L.", "properties": "Charges, spins and Wiberg's bond orders are of ωB97M-V's orbitals in SMD, in intrinsic atomic orbitals that are built on the free atoms' Hartree–Fock orbitals. The frontier levels are that calculation's too, where the lowest empty one is often a diffuse state, and the dipole is about the centre of mass.", "tests": "Of 464 species that were searched again with twice the starts, 13 came out over 14 kJ/mol lower with outer waters, which is 2.5 powers of ten in a constant, and 13 as much higher. The largest fall was 25 kJ/mol. Of 925 searches of outer waters on ions that had several, 1 ended over 25 kJ/mol above their middle one, or the lower of two. Such a stray is left out, but wouldn't be noticed in a complex with a ligand, which nearly always has only one. In 189 reactions with no outer waters, ωB97M-V/def2-QZVPPD was 2.9 kJ/mol from the main method on average (4.2% of their free energies' mean size). In 189 reactions with no outer waters, ωB97M-V by Psi4 was 0.9 kJ/mol from the main method on average (1.3% of their free energies' mean size).", "runs": "The runs below include those on rival forms, whose warnings needn't apply to the forms that are used."}, "results": [{"model": "with 12 outer waters", "equation": "[RhCl₂(H₂O)₄]⁺ + Cl⁻ ⇌ [RhCl₃(H₂O)₃] + H₂O", "known_error": "Against 553 binding constants that were measured, or follow from measured constants, ωB97M-V's values with 12 outer waters were 2.5 powers of ten off on average (50% of their mean size), with a mean error of +1.8. The other methods' average misses were: PBE0-D3(BJ) 3.3, r²SCAN-D4 2.9, CCSD(T) 2.5 (on 131). Between like-charged cases that differ only in the ion or the ligand, the 2741 changes were off by 67% of their measured mean size, and 92% of the 1754 of a power of ten or more had the right sign. Within one oxidation state, the 2708 changes were off by 67% of their measured mean size, and 92% of the 1736 of a power of ten or more had the right sign. The check of ωB97M-V, whose marks were 2 powers of ten, 50% and 85%, was missed. For the 270 with a ligand that we class, like this one, as binding by one donor, the mean error was +0.3, with a standard deviation of 1.9. For the 47 with this case's charges, the mean error was +0.0, with a standard deviation of 2.1. For the 39 with this ligand, the mean error was −1.0, with a standard deviation of 2.0. Too few have this ion to give an error for those.", "scatter": "Independent searches of one solute's outer waters scatter by about 6 kJ/mol, which here is a standard deviation of about 1.5 in the value.", "log₁₀ K of binding": {"ωB97M-V": 1.7, "PBE0-D3(BJ)": 2.6, "r²SCAN-D4": 2.1, "CCSD(T)": 3.1}, "agreement": "The 4 methods agree in sign, and span 1.4, or 82% of ωB97M-V's value. They share the structures and the model of the water, whose errors aren't in that spread."}, {"model": "with no outer waters", "equation": "[RhCl₂(H₂O)₄]⁺ + Cl⁻ ⇌ [RhCl₃(H₂O)₃] + H₂O", "known_error": "Against 553 binding constants that were measured, or follow from measured constants, ωB97M-V's values with no outer waters were 9.3 powers of ten off on average (185% of their mean size), with a mean error of +9.3. The other methods' average misses were: PBE0-D3(BJ) 10.0, r²SCAN-D4 10.1, LC-ωPBE-D3(BJ) 10.4, CCSD(T) 9.1 (on 188). Between like-charged cases that differ only in the ion or the ligand, the 2741 changes were off by 121% of their measured mean size, and 93% of the 1754 of a power of ten or more had the right sign. Within one oxidation state, the 2708 changes were off by 120% of their measured mean size, and 93% of the 1736 of a power of ten or more had the right sign. The check of ωB97M-V, whose marks were 2 powers of ten, 50% and 85%, was missed. For the 270 with a ligand that we class, like this one, as binding by one donor, the mean error was +6.9, with a standard deviation of 5.1. For the 47 with this case's charges, the mean error was +7.4, with a standard deviation of 4.2. For the 39 with this ligand, the mean error was +8.3, with a standard deviation of 4.2. Too few have this ion to give an error for those.", "log₁₀ K of binding": {"ωB97M-V": 10.2, "PBE0-D3(BJ)": 11.2, "r²SCAN-D4": 11.2, "LC-ωPBE-D3(BJ)": 10.5, "CCSD(T)": 11.6}, "agreement": "The 5 methods agree in sign, and span 1.4, or 14% of ωB97M-V's value. They share the structures and the model of the water, whose errors aren't in that spread.", "in_another_continuum": {"ωB97M-V in C-PCM": 9.8}}], "free_energy's_parts_kJ_per_mol": {"ωB97M-V energy in a vacuum": -529.6, "ωB97M-V SMD solvation": 476.4, "B3LYP-D4 nuclear motion, with spin and symmetry": -5.2, "total with no outer waters": -58.3, "ωB97M-V change to the model with outer waters": 48.8, "total with 12 outer waters": -9.5}, "species": [{"species": "[RhCl₂(H₂O)₄]⁺", "spin": "singlet", "spins_tried": ["singlet"], "coordination_number": 6, "shape": "octahedral", "opposite_each_other": ["Cl and H₂O", "Cl and H₂O", "H₂O and H₂O"], "bonds_to_the_centre": [{"donor": "Cl", "B3LYP-D4_lengths_Å": [2.315, 2.315], "ωB97M-V_bond_orders": [0.6, 0.6]}, {"donor": "H₂O", "B3LYP-D4_lengths_Å": [2.054, 2.057, 2.111, 2.115], "ωB97M-V_bond_orders": [0.35, 0.35, 0.26, 0.26]}], "ωB97M-V_charges_e": {"Rh": 1.21, "Cl, on average": -0.52, "H₂O, on average": 0.21}, "most_positive_proton": {"on": "O", "ωB97M-V_charge_e": 0.45, "B3LYP-D4_bond_length_Å": 0.975}, "ωB97M-V_levels_eV": {"highest filled": -10.165, "lowest empty": -0.68}, "ωB97M-V_dipole_D": 11.55, "ωB97M-V_SMD_solvation_energy_kJ_per_mol": -364.3, "CCSD_T1_diagnostic": 0.0197, "B3LYP-D4_zero_point_energy_kJ_per_mol": 276.4, "symmetry_number": 2, "searched": {"relaxations by the learned potential": 132, "constitutions ranked by DFT": 4, "forms that DFT began to relax": 8}, "its_clusters_with_outer_waters": [{"hydrogen_bonds_given_to_the_outer_waters": 8, "hydrogen_bonds_taken_from_them": 5, "ωB97M-V_charge_on_them_e": 0.55, "B3LYP-D4_bonds_to_the_centre_Å": {"Cl": [2.35, 2.352], "H₂O": [2.056, 2.063, 2.081, 2.094]}, "ωB97M-V_chemical_potential_less_that_with_no_outer_waters_kJ_per_mol": -39.8}]}, {"species": "Cl⁻", "spin": "singlet", "ωB97M-V_most_negative_donor's_charge_e": -1.0, "ωB97M-V_levels_eV": {"highest filled": -8.9, "lowest empty": 2.17}, "ωB97M-V_dipole_D": 0.0, "ωB97M-V_SMD_solvation_energy_kJ_per_mol": -269.7, "CCSD_T1_diagnostic": 0.0066, "B3LYP-D4_zero_point_energy_kJ_per_mol": 0.0, "symmetry_number": 1, "its_clusters_with_outer_waters": [{"hydrogen_bonds_given_to_the_outer_waters": 0, "hydrogen_bonds_taken_from_them": 4, "ωB97M-V_charge_on_them_e": -0.25, "ωB97M-V_chemical_potential_less_that_with_no_outer_waters_kJ_per_mol": -32.2}, {"hydrogen_bonds_given_to_the_outer_waters": 0, "hydrogen_bonds_taken_from_them": 4, "ωB97M-V_charge_on_them_e": -0.27, "ωB97M-V_chemical_potential_less_that_with_no_outer_waters_kJ_per_mol": -30.5}, {"hydrogen_bonds_given_to_the_outer_waters": 0, "hydrogen_bonds_taken_from_them": 4, "ωB97M-V_charge_on_them_e": -0.26, "ωB97M-V_chemical_potential_less_that_with_no_outer_waters_kJ_per_mol": -31.9}]}, {"species": "[RhCl₃(H₂O)₃]", "spin": "singlet", "spins_tried": ["singlet"], "coordination_number": 6, "shape": "octahedral", "opposite_each_other": ["Cl and Cl", "Cl and H₂O", "H₂O and H₂O"], "bonds_to_the_centre": [{"donor": "Cl", "B3LYP-D4_lengths_Å": [2.322, 2.368, 2.369], "ωB97M-V_bond_orders": [0.59, 0.47, 0.47]}, {"donor": "H₂O", "B3LYP-D4_lengths_Å": [2.062, 2.063, 2.125], "ωB97M-V_bond_orders": [0.34, 0.34, 0.25]}], "ωB97M-V_charges_e": {"Rh": 1.12, "Cl, on average": -0.57, "H₂O, on average": 0.2}, "most_positive_proton": {"on": "O", "ωB97M-V_charge_e": 0.444, "B3LYP-D4_bond_length_Å": 0.975}, "ωB97M-V_levels_eV": {"highest filled": -9.672, "lowest empty": -0.545}, "ωB97M-V_dipole_D": 6.23, "ωB97M-V_SMD_solvation_energy_kJ_per_mol": -126.8, "CCSD_T1_diagnostic": 0.0194, "B3LYP-D4_zero_point_energy_kJ_per_mol": 212.0, "symmetry_number": 2, "searched": {"relaxations by the learned potential": 176, "constitutions ranked by DFT": 6, "forms that DFT began to relax": 9}, "B3LYP-D4_harmonic_wavenumbers_cm⁻¹": "106 124 134 136 142 148 158 179 183 185 208 214 287 318 335 378 438 440 604 662 674 717 760 795 1576 1591 1596 3682 3689 3701 3754 3758 3778", "B3LYP-D4_atoms_Å": "Rh 0.000 0.000 0.000; Cl -0.641 0.076 2.230; Cl -2.018 -1.065 -0.631; Cl 2.065 1.069 0.456; O -0.834 1.848 -0.371; O 0.865 -1.855 0.260; O 0.616 -0.109 -2.031; H 1.172 -1.996 1.174; H -0.082 0.181 -2.646; H -1.631 2.015 0.166; H 1.372 0.484 -2.193; H -0.209 2.561 -0.140; H 0.208 -2.558 0.096", "its_clusters_with_outer_waters": [{"hydrogen_bonds_given_to_the_outer_waters": 6, "hydrogen_bonds_taken_from_them": 7, "ωB97M-V_charge_on_them_e": 0.31, "B3LYP-D4_bonds_to_the_centre_Å": {"Cl": [2.359, 2.387, 2.391], "H₂O": [2.057, 2.065, 2.08]}, "ωB97M-V_chemical_potential_less_that_with_no_outer_waters_kJ_per_mol": -31.6}], "the_first_cluster's_B3LYP-D4_atoms_Å": "Rh 0.000 0.000 0.000; Cl 0.344 0.251 2.321; Cl -2.362 0.174 0.295; Cl 2.362 -0.137 -0.343; O 0.105 2.030 -0.316; O -0.103 -2.054 0.183; O -0.357 -0.265 -2.032; H 0.178 -2.415 1.082; H -1.078 0.343 -2.374; H 0.701 2.477 0.345; H 0.448 -0.150 -2.618; H 0.489 2.234 -1.224; H -1.007 -2.433 -0.035; O -3.390 -0.992 -4.295; H -3.282 -0.880 -5.251; H -2.689 -1.633 -4.026; O -2.442 -3.010 -0.607; H -2.947 -2.185 -0.493; H -2.193 -3.018 -1.560; O 1.793 -0.181 -3.569; H 2.453 -0.201 -2.853; H 1.708 -1.122 -3.858; O -1.420 -2.544 -3.153; H -0.645 -2.933 -3.607; H -1.030 -1.761 -2.699; O 1.621 3.069 1.647; H 1.502 2.249 2.167; H 2.567 3.091 1.431; O 2.898 -4.259 1.123; H 2.624 -4.003 0.212; H 2.855 -5.227 1.139; O -1.348 3.422 -3.780; H -1.408 3.450 -4.747; H -1.852 2.618 -3.510; O 1.953 -3.180 -1.303; H 1.109 -2.909 -0.875; H 2.482 -2.364 -1.212; O 1.293 -2.882 -3.965; H 1.579 -3.114 -3.047; H 1.801 -3.460 -4.553; O 1.044 2.654 -2.710; H 1.321 1.848 -3.178; H 0.224 2.955 -3.179; O 0.818 -3.040 2.429; H 1.142 -2.238 2.871; H 1.621 -3.492 2.065; O -2.466 1.104 -2.839; H -2.914 1.069 -1.974; H -2.890 0.399 -3.398"}], "run_times": ["a search by a learned potential (OrbMol-v2, with a cheap continuum), with single points and forces by B3LYP-D4 in C-PCM water in PySCF, 2 runs (15 to 16 atoms): 158 to 173 s each on 8 vCPUs (AMD EPYC).", "relaxation of the likeliest forms by B3LYP-D4 in C-PCM water, in PySCF, 2 runs (15 to 16 atoms): 652 to 837 s each on 8 vCPUs (AMD EPYC).", "a search by a learned potential (OrbMol-v2, with a cheap continuum), with single points by B3LYP-D4 in C-PCM water in PySCF (3 atoms): 18 s on 8 vCPUs (AMD EPYC).", "relaxation of the likeliest forms by B3LYP-D4 in C-PCM water, in PySCF (3 atoms): 17 s on 4 vCPUs (AMD EPYC).", "vibrations by B3LYP-D4 in C-PCM water, in PySCF (3 atoms): 5 s on 4 vCPUs (AMD EPYC).", "def2-TZVPD single points in PySCF, in four functionals in SMD water, and in ωB97M-V also in C-PCM and a vacuum, 10 runs (1 to 15 atoms): 9 to 523 s each on 4 vCPUs (AMD EPYC, Intel Xeon).", "vibrations by B3LYP-D4 in C-PCM water, in PySCF, 2 runs (13 to 15 atoms): 194 to 200 s each on 16 vCPUs (AMD EPYC, Intel Xeon).", "a search of outer waters by a learned potential (OrbMol-v2, with a cheap continuum), 5 runs (37 to 51 atoms): 419 to 851 s each on 32 vCPUs (AMD EPYC).", "relaxation with outer waters by B3LYP-D4 in C-PCM water, in PySCF, 5 runs (37 to 51 atoms): 310 to 981 s each on 16 vCPUs (AMD EPYC, Intel Xeon).", "vibrations with outer waters by B3LYP-D4 in C-PCM water, in PySCF, 7 runs (37 to 51 atoms): 642 to 2,132 s each on 32 vCPUs (AMD EPYC, Intel Xeon).", "def2-TZVPD single points in PySCF, in three functionals in SMD water, 2 runs (49 to 51 atoms): 1,586 to 1,936 s each on 16 vCPUs (AMD EPYC, Intel Xeon).", "single point by B3LYP-D4 in C-PCM water, in PySCF (1 atoms): 11 s on 4 vCPUs (AMD EPYC).", "def2-TZVPD single points in PySCF, in three functionals in SMD water, 3 runs (37 atoms): 535 to 639 s each on 8 vCPUs (AMD EPYC, Intel Xeon)."]}